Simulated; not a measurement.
{"formula": "KCoF3", "space_group": "Pm-3m", "property": "the elastic constants, and the bulk, shear and Young's moduli", "method": {"name": "small strains, starting from the crystal as relaxed in PBE", "program": "our DFT code", "run_in": "PBE", "as_run": ["Our DFT code strained the relaxed crystal, in PBE."], "in_general": "The cell is strained slightly along each independent direction, its atoms are relaxed, and the elastic constants are read from the stresses, in the ground state's own method and magnetic order. The moduli are Hill's means for a dense polycrystal at 0 K. They say how a perfect crystal gives at first, and nothing of when it yields or breaks. Our DFT code, VASP or ABINIT gives the forces and stresses, and our own scripts fit the constants to them. Outside our DFT code they also relax the atoms, and they correct VASP's stress for its cutoff."}, "notes": ["Our DFT code strained the relaxed crystal, in PBE."], "structure": {"cell": {"a": 4.115}, "sites": [["K", "1a", 0, 0, 0], ["Co", "1b", 0.5, 0.5, 0.5], ["F", "3c", 0, 0.5, 0.5]], "relaxed_in": "PBE", "starting_structure": "a measured one from the Crystallography Open Database"}, "values": {"bulk_modulus_in_GPa": null, "shear_modulus_in_GPa": null, "Young's_modulus_in_GPa": null}, "notes_on_the_results": {"notes": ["Stiffness: no result. This state's structure is not its own minimum, so it has no elastic constants."]}}